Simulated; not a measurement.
{"material": "amorphous Si₈₈Ti₇Al₅ oxide", "family": "silicate glasses and oxynitrides", "design": {"base": "Si", "second": "Al", "second_percent": 5, "third": "Ti", "third_percent": 7, "fourth": null, "fourth_percent": 0, "nitrogen": 0}, "nominal_atomic_percent": {"Al": 1.68, "O": 66.39, "Si": 29.58, "Ti": 2.35}, "method": "One cell of this glass, which learned potentials quenched from the melt and DFT then relaxed. One cell's values scatter about the glass's. Springs kept the hot anions from pairing. So fast a quench leaves more disorder than a real glass has, and the composition may really crystallise or unmix. VASP then calculated the cells in r²SCAN+rVV10 at one k-point, without spin. A learned potential proposes how the ions follow a strain or a field, and directions in which it slides are pinned. That can leave one cell's modulus a fifth too high. The moduli are Voigt's averages, an upper bound. Neighbours are counted within 1.32 times the cation's usual distance to its three nearest anions, and their means are over the cations. The mean bond length averages each kind of bond's median. The formation energy is from the elements' crystals and molecules, with no correction. The electrons' responses are plain r²SCAN's. The spectrum is of independent electrons on a finer mesh, with the empty bands raised by HSE06's shift. Tauc's line is fitted where α is 30,000 to 100,000 per cm, and no gap is given where it ends well below the cells' lowest transitions. The index is at 633 nm, from ε∞ in a finite field, with that spectrum's dispersion.", "check_against_measurements": {"summary": "Against measurements on dense films and bulk glasses of oxides and oxynitrides, this method's mean error, and its root-mean-square error in a change, were: density 1% low and 5% (45 cases); Young's modulus 18% low and 21% (29 cases); index 1% high and 3% (34 cases); dielectric constant κ 3% low and 37% (76 cases); Tauc gap 13% low and 23% (31 cases, and 1 with no value). Over amorphous materials of all sorts, they were 1% high and 2% for 50 bond lengths, and 1% high and 13% for 53 coordination numbers. No formation energy or thermal conductivity was compared.", "properties": {"density": {"bar": "met", "least_change_taken_as_resolved": "12%"}, "Young's modulus": {"bar": "missed, with an error in a change of 21% (23% among films), against a bar of 11% and 64% for predicting no change", "least_change_taken_as_resolved": "26%"}, "refractive index": {"bar": "missed, with an error in a change of 4.1% among films, against a bar of 3.5% and 19% for predicting no change", "least_change_taken_as_resolved": "7%"}, "dielectric constant κ": {"bar": "missed, with an error in a change of 37% (45% among films), against a bar of 15% and 90% for predicting no change", "least_change_taken_as_resolved": "57%"}, "Tauc gap": {"bar": "missed, with an error in a change of 23%, against a bar of 9% and 39% for predicting no change", "least_change_taken_as_resolved": "26%"}, "mean bond length": {"bar": "missed, with an error in a change of 2.7% among films, against a bar of 2% and 22% for predicting no change", "least_change_taken_as_resolved": "4%"}, "mean coordination number": {"bar": "missed, with an error in a change of 13% (15% among films), against a bar of 10% and 69% for predicting no change", "least_change_taken_as_resolved": "17%"}}}, "atoms_in_the_cell": {"Al": 2, "O": 67, "Si": 30, "Ti": 2}, "density_g_per_cm3": 2.243, "youngs_modulus_gpa": 65.137, "mean_coordination": 4.029, "mean_bond_length_angstrom": 1.639, "formation_energy_ev_per_atom": -2.978, "static_dielectric_constant": 4.141, "refractive_index": 1.49, "bulk_modulus_gpa": 36.033, "shear_modulus_gpa": 27.169, "electronic_dielectric_constant": 2.192, "hse06_gap_between_levels_at_gamma_ev": 5.535, "failures": [], "structure_from_the_learned_potential": {"cubic_cell_side_angstrom": 11.529, "positions_angstrom": {"Al": [[3.368, 5.76, 5.534], [8.629, 1.421, 10.671]], "O": [[4.237, 9.828, 9.031], [9.378, 2.716, 1.851], [0.761, 8.819, 5.878], [1.173, 2.21, 11.438], [3.406, 1.731, 1.822], [0.894, 4.858, 11.232], [9.116, 1.059, 8.796], [4.534, 1.777, 6.143], [5.431, 0.252, 2.044], [3.142, 3.61, 10.57], [11.236, 4.771, 7.088], [4.914, 11.093, 11.113], [6.68, 4.637, 4.854], [8.5, 3.121, 10.849], [11.268, 6.854, 2.64], [8.795, 5.095, 8.011], [8.445, 7.735, 7.636], [0.913, 11.159, 0.392], [2.307, 3.983, 1.608], [9.977, 0.831, 0.081], [0.111, 0.773, 9.549], [6.46, 3.275, 7.097], [8.019, 10.2, 8.371], [7.713, 0.987, 0.985], [4.631, 2.174, 8.735], [4.511, 7.143, 9.316], [9.655, 0.011, 2.63], [0.074, 11.248, 5.194], [3.718, 0.511, 4.088], [2.56, 8.363, 7.785], [3.397, 3.143, 4.029], [7.363, 4.413, 1.253], [10.696, 5.712, 9.565], [4.062, 7.14, 4.845], [4.857, 4.068, 1.991], [6.567, 5.953, 7.084], [5.042, 8.365, 6.983], [11.184, 7.216, 0.074], [7.705, 9.718, 5.866], [10.686, 6.651, 5.251], [6.168, 6.275, 2.512], [4.42, 4.691, 6.291], [2.805, 9.484, 11.221], [5.277, 4.542, 9.469], [5.384, 2.407, 11.235], [7.066, 6.495, 9.557], [11.278, 1.375, 7.094], [5.418, 5.934, 0.063], [10.545, 3.158, 8.908], [7.514, 7.494, 4.643], [9.89, 4.983, 0.527], [10.237, 9.373, 4.152], [3.238, 9.581, 5.56], [7.194, 0.51, 10.129], [1.737, 5.746, 5.856], [5.573, 9.268, 4.459], [9.965, 9.011, 1.64], [9.065, 5.57, 3.291], [7.861, 9.699, 3.174], [1.939, 1.633, 5.689], [2.611, 0.309, 10.09], [11.441, 4.644, 4.275], [1.074, 8.83, 1.621], [1.679, 10.932, 7.181], [10.076, 9.697, 6.813], [2.944, 10.635, 2.042], [6.584, 0.764, 7.551]], "Si": [[2.048, 9.424, 6.643], [3.4, 1.794, 5.005], [8.785, 3.811, 0.743], [10.307, 4.681, 8.396], [11.023, 9.752, 5.494], [4.119, 8.376, 8.329], [3.623, 10.576, 10.326], [5.924, 5.138, 1.386], [9.438, 9.942, 2.861], [8.556, 9.268, 7.159], [5.553, 6.054, 9.978], [11.036, 5.671, 11.142], [4.494, 8.57, 5.433], [3.892, 0.322, 2.498], [7.762, 6.34, 8.089], [5.52, 1.999, 7.391], [10.693, 1.598, 8.563], [1.173, 0.743, 10.77], [4.6, 3.168, 10.026], [3.519, 3.249, 2.381], [1.921, 10.013, 0.954], [7.639, 0.197, 8.613], [0.188, 5.433, 5.717], [0.903, 0.559, 6.302], [1.879, 3.652, 0.065], [9.276, 1.115, 1.508], [11.23, 7.986, 1.491], [6.025, 4.632, 6.335], [7.17, 9.069, 4.492], [10.553, 5.942, 3.75]], "Ti": [[7.368, 5.936, 3.806], [5.968, 0.791, 0.356]]}}, "structure_relaxed_by_dft": {"cubic_cell_side_angstrom": 11.518, "positions_angstrom": {"Al": [[3.358, 5.778, 5.561], [8.599, 1.421, 10.681]], "O": [[4.237, 9.839, 9.016], [9.367, 2.73, 1.858], [0.776, 8.801, 5.851], [1.147, 2.207, 11.436], [3.436, 1.725, 1.807], [0.89, 4.852, 11.215], [9.093, 1.062, 8.794], [4.525, 1.77, 6.144], [5.455, 0.239, 2.058], [3.136, 3.588, 10.573], [11.222, 4.755, 7.077], [4.884, 11.122, 11.108], [6.657, 4.617, 4.835], [8.474, 3.126, 10.843], [11.245, 6.853, 2.636], [8.779, 5.077, 7.987], [8.437, 7.72, 7.624], [0.909, 11.141, 0.403], [2.295, 3.963, 1.612], [9.976, 0.852, 0.082], [0.095, 0.758, 9.543], [6.448, 3.272, 7.099], [8.022, 10.184, 8.365], [7.719, 0.999, 0.979], [4.625, 2.161, 8.739], [4.52, 7.149, 9.304], [9.654, 0.014, 2.629], [0.074, 11.232, 5.18], [3.714, 0.503, 4.084], [2.573, 8.356, 7.771], [3.394, 3.126, 4.024], [7.354, 4.424, 1.276], [10.675, 5.707, 9.547], [4.074, 7.137, 4.86], [4.849, 4.075, 1.996], [6.553, 5.947, 7.067], [5.062, 8.385, 6.976], [11.178, 7.214, 0.065], [7.707, 9.703, 5.854], [10.653, 6.644, 5.249], [6.149, 6.293, 2.515], [4.402, 4.681, 6.289], [2.8, 9.476, 11.199], [5.256, 4.541, 9.45], [5.404, 2.428, 11.235], [7.066, 6.474, 9.546], [11.258, 1.369, 7.09], [5.411, 5.926, 0.059], [10.53, 3.152, 8.907], [7.518, 7.471, 4.634], [9.877, 4.991, 0.521], [10.238, 9.351, 4.136], [3.247, 9.587, 5.553], [7.178, 0.498, 10.127], [1.727, 5.78, 5.865], [5.577, 9.263, 4.439], [9.967, 9.014, 1.619], [9.06, 5.535, 3.28], [7.864, 9.678, 3.161], [1.931, 1.629, 5.686], [2.59, 0.317, 10.077], [11.451, 4.649, 4.267], [1.087, 8.812, 1.626], [1.665, 10.915, 7.178], [10.079, 9.674, 6.801], [2.956, 10.622, 2.035], [6.571, 0.753, 7.548]], "Si": [[2.052, 9.414, 6.631], [3.395, 1.784, 5.005], [8.772, 3.822, 0.745], [10.29, 4.669, 8.382], [11.022, 9.73, 5.479], [4.131, 8.383, 8.317], [3.611, 10.58, 10.309], [5.91, 5.149, 1.392], [9.438, 9.932, 2.85], [8.556, 9.253, 7.15], [5.548, 6.05, 9.965], [11.025, 5.67, 11.122], [4.503, 8.576, 5.428], [3.908, 0.314, 2.498], [7.751, 6.326, 8.072], [5.511, 1.99, 7.391], [10.672, 1.591, 8.559], [1.151, 0.738, 10.767], [4.597, 3.164, 10.022], [3.519, 3.242, 2.381], [1.928, 9.997, 0.956], [7.628, 0.189, 8.61], [0.185, 5.439, 5.714], [0.894, 0.555, 6.296], [1.868, 3.641, 0.07], [9.28, 1.127, 1.516], [11.228, 7.98, 1.484], [6.01, 4.622, 6.324], [7.171, 9.049, 4.48], [10.541, 5.932, 3.744]], "Ti": [[7.36, 5.914, 3.792], [5.959, 0.802, 0.369]]}}, "run_times": ["melt and quench on the learned potential PET-MAD-S 1.6 (with VASP's single points, to correct its pressure), 5 runs (101 atoms): 4,836 to 6,852 s each on 4 vCPUs (AMD EPYC).", "r²SCAN+rVV10 relaxation in VASP, 6 runs (99 to 101 atoms): 394 to 4,076 s each on 16 vCPUs (AMD EPYC, Intel Xeon).", "r²SCAN response to a field in VASP, 4 runs (101 atoms): 1,915 to 2,128 s each on 16 vCPUs (AMD EPYC).", "r²SCAN+rVV10 force constants in VASP, 4 runs (101 atoms): 514 to 900 s each on 16 vCPUs (AMD EPYC).", "r²SCAN+rVV10 elastic constants in VASP, 5 runs (99 to 101 atoms): 1,132 to 1,832 s each on 16 vCPUs (AMD EPYC).", "HSE06 levels in VASP, 4 runs (101 atoms): 142 to 343 s each on 16 vCPUs (AMD EPYC).", "r²SCAN optical spectrum in VASP, 4 runs (101 atoms): 359 to 720 s each on 16 vCPUs (AMD EPYC, Intel Xeon).", "r²SCAN response to a field in VASP (again, by damped steps, as the Born charges had missed their sum rule), 2 runs (101 atoms): 1,869 to 2,246 s each on 16 vCPUs (AMD EPYC).", "r²SCAN+rVV10 elastic constants in VASP, with no result: 1,320 s on 16 vCPUs (AMD EPYC).", "melt and quench on the learned potential PET-MAD-S 1.6 (99 atoms): 7,884 s on 4 vCPUs (AMD EPYC)."]}